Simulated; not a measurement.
{"material": "amorphous SiO₂/largely crystalline HfO₂ with an oxide layer of 75% Ti and 25% In", "family": "dipole layers between amorphous silica and largely crystalline hafnia", "design": {"dopant": "In", "codopant": "Ti", "share": 75}, "added_cations_1e14_per_cm2": {"In": 1.81, "Ti": 5.44}, "method": "Learned potentials made this structure. NEP89 quenched the two films, and PET-MAD relaxed them, and then, with every mass set to 25 u, melted the middle of the stack at 5000 K, held it at 3200 K for 4.5 ps, cooled it to 1400 K in 9 ps and then to 100 K, and relaxed it. r²SCAN at 500 eV (PAW, Γ point, dipole correction) then relaxed it for up to 12 steps, towards 0.12 eV/Å. Atoms tagged 0 stayed where the potentials put them, and those tagged 2 moved as one body. The undoped stacks' and crystalline oxides' values were calculated beforehand in the DFT code, with the same PAW files. A threshold shift is the vacuum step of a blank, which is the same stack with a layer of HfO₂, less this stack's.", "check_against_measurements": "This method missed its check: for six elements, differences between mean shifts were 0.32 V off, where 0.25 was allowed and predicting no change gives 0.44. That supports a large change's direction, and not its size. The other quantities are unchecked. No measured shift was compared for In. Measured with Ti alone, in other stacks: about +0.25 V for 1 nm of its oxide (Maeng et al., Applied Physics Letters 96, 082905, 2010).", "limits": "There is no silicon channel, gate metal or fixed charge, and the layer was put at the interface by hand. The potentials have no explicit long-range electrostatics. PET-MAD's energies favour large dipoles more than r²SCAN's do, so it probably exaggerates differences between layers. The slab's free faces can set its gap. The melt's height is fixed by an assumed volume for each oxide, which the added thickness mostly repeats.", "note": "This is one small glass. Its step scatters from glass to glass by 0.6 to 1.2 V, depending on the layer, so only the mean of many is a prediction. A state's shares are as the DFT code divides it among the atoms, and another division would give other shares.", "zero_of_the_shifts": "The blank only adds HfO₂ to HfO₂, which should shift nothing, yet its vacuum step lies 0.26 ± 0.05 V from that of the stack with no layer, for an unknown cause. So the zero of these shifts is unsure by about that much, and those from the blank were mostly more negative than the measured ones. This layer's mean shift is negative from the blank and positive from the stack with no layer, so the calculation doesn't show which way it moves a threshold.", "threshold_shift_of_all_cells_V": {"mean": -0.133, "standard_error": 0.06, "cells": 127, "mean_from_the_stack_with_no_layer": 0.128}, "r2SCAN": {"vacuum_step_hafnia_less_silica_eV": -1.695, "slab_gap_eV": 3.163, "highest_filled_state_shares": {"Si": 0.0, "O": 0.95, "Hf": 0.05, "In": 0.0, "Ti": 0.0}, "lowest_empty_state_shares": {"Si": 0.0, "O": 0.28, "Hf": 0.03, "In": 0.12, "Ti": 0.57}, "threshold_shift_V": 0.152, "largest_force_left_eV_per_angstrom": 0.134, "dopants": {"In": {"effective_coordination_number": 4.74, "oxygen_bond_angstrom": 2.138, "share_of_its_oxygens_on_Si": 0.2, "share_of_its_oxygens_on_Hf": 0.5}, "Ti": {"effective_coordination_number": 4.48, "oxygen_bond_angstrom": 1.871, "share_of_its_oxygens_on_Si": 0.4, "share_of_its_oxygens_on_Hf": 0.48}}, "Si_O_Si_bridges": 42, "oxygens_on_one_Si": 12, "O_O_bonds": 0}, "structure_from_the_learned_potentials": {"cell_angstrom": [10.5, 10.5, 29.0], "elements": "Si O Si Si Si O O O O Si O O Si O O O O O Si O O Si O O Si Si O Si O Si O O O O Si O O Si O Si O O O Si Si O Si Si Si O Si O O O Si O O O O O O O O Si O O O O O Si O O Hf O Hf O O O O O O Hf O O O Hf Hf O Hf O O Hf Hf Hf O O Hf O Hf O O Hf Hf Hf O Hf O O O Hf O O Hf Hf Hf O O O O O O Hf O O Hf O O O O O O O O O O Hf O O Hf Hf O O O O In O Ti O O O O O O O O Ti O Ti Ti Ti In O O O O O Ti", "tags": "00001001110001000001110011011001110110111000011011000011100110111100100022121212221221212222211121112112212222112212212112211122222111111211111111111111111111111111111", "positions_angstrom": [[8.664, 9.329, 6.274], [10.185, 8.838, 6.213], [7.684, 6.596, 6.127], [7.259, 2.282, 8.553], [9.129, 9.774, 12.837], [2.057, 10.131, 6.195], [5.978, 1.662, 7.759], [6.083, 8.594, 16.333], [4.4, 7.48, 11.885], [2.797, 2.403, 9.132], [9.453, 3.037, 5.28], [3.985, 9.291, 7.67], [4.941, 5.082, 6.3], [8.375, 0.553, 12.182], [10.035, 4.465, 7.529], [1.264, 8.725, 8.259], [8.048, 9.364, 7.794], [1.68, 3.224, 8.326], [7.469, 8.053, 8.594], [4.809, 0.149, 15.086], [3.302, 7.42, 9.248], [3.709, 8.884, 11.523], [6.226, 5.941, 5.784], [8.746, 0.332, 5.664], [5.285, 4.395, 9.243], [5.09, 6.025, 11.982], [8.416, 2.32, 7.438], [8.507, 1.862, 11.221], [4.176, 3.22, 9.381], [5.539, 1.998, 6.214], [4.389, 0.881, 5.943], [3.429, 7.321, 17.631], [0.42, 7.201, 10.022], [7.757, 1.469, 9.839], [3.386, 0.126, 6.985], [2.116, 2.245, 10.607], [0.676, 4.505, 10.122], [2.026, 5.938, 6.148], [7.718, 2.948, 12.124], [4.238, 0.52, 13.613], [6.769, 3.75, 9.052], [6.88, 1.986, 5.291], [7.811, 8.13, 5.526], [4.512, 8.522, 8.972], [0.859, 4.606, 8.443], [10.014, 2.288, 10.903], [0.859, 3.168, 11.138], [1.22, 8.806, 6.637], [9.601, 7.68, 10.85], [5.332, 5.379, 10.519], [9.922, 4.499, 5.9], [8.8, 5.603, 5.505], [1.813, 5.718, 7.749], [5.887, 7.891, 8.453], [3.183, 5.58, 14.085], [4.064, 6.616, 14.975], [4.652, 9.45, 10.294], [4.932, 5.23, 7.904], [3.539, 5.602, 5.682], [2.184, 8.85, 10.94], [1.051, 3.327, 12.778], [0.9, 5.006, 5.384], [3.645, 9.739, 12.862], [1.786, 8.003, 9.602], [8.217, 7.968, 10.012], [9.959, 9.056, 11.63], [4.967, 3.49, 5.99], [1.839, 7.519, 5.895], [10.14, 10.204, 14.005], [8.409, 1.913, 5.867], [7.998, 6.759, 7.742], [3.024, 1.074, 8.228], [6.176, 5.27, 22.194], [7.288, 3.52, 21.903], [4.488, 0.017, 19.547], [10.009, 0.018, 21.706], [5.844, 1.854, 20.023], [7.618, 1.771, 23.717], [0.551, 3.405, 18.174], [4.81, 1.768, 23.669], [10.008, 3.513, 21.702], [3.512, 0.017, 23.292], [1.751, 6.285, 13.856], [2.04, 0.017, 21.9], [7.29, 0.022, 21.904], [1.894, 8.779, 18.188], [0.924, 1.767, 22.183], [5.865, 5.292, 20.1], [0.926, 8.768, 22.185], [2.368, 8.768, 23.715], [2.367, 1.77, 23.709], [8.764, 3.518, 23.29], [0.926, 5.266, 22.184], [9.649, 3.446, 19.592], [5.943, 5.49, 16.499], [3.073, 0.011, 17.939], [6.177, 8.772, 22.192], [8.654, 8.849, 19.685], [9.755, 6.98, 19.581], [0.811, 6.978, 18.318], [4.76, 0.02, 21.709], [4.424, 7.09, 19.665], [1.706, 5.088, 18.218], [8.763, 0.02, 23.292], [7.62, 5.269, 23.72], [1.881, 1.757, 18.096], [10.062, 1.768, 23.662], [4.81, 5.269, 23.668], [2.038, 7.018, 21.902], [6.174, 1.771, 22.193], [9.152, 6.539, 14.767], [8.519, 1.544, 19.474], [3.512, 7.017, 23.294], [3.51, 3.518, 23.292], [9.832, 0.015, 19.643], [10.007, 7.016, 21.702], [4.81, 8.767, 23.665], [6.206, 1.869, 16.716], [2.367, 5.267, 23.714], [5.712, 3.634, 18.234], [0.624, 1.693, 20.013], [8.766, 7.018, 23.293], [7.62, 8.774, 23.719], [1.285, 1.863, 15.937], [4.338, 3.557, 19.648], [3.326, 8.782, 19.776], [4.759, 7.018, 21.709], [10.062, 5.266, 23.659], [4.759, 3.518, 21.71], [2.039, 3.519, 21.897], [10.062, 8.763, 23.661], [3.14, 3.47, 17.731], [6.089, 0.033, 18.24], [5.88, 8.795, 20.066], [3.305, 5.344, 19.582], [7.178, 8.705, 18.276], [0.596, 5.159, 20.028], [7.288, 7.021, 21.909], [0.527, 6.8, 15.314], [7.099, 5.303, 18.426], [3.312, 1.794, 19.685], [8.371, 6.947, 18.014], [8.282, 10.0, 17.016], [0.478, 0.076, 17.936], [4.972, 3.636, 16.129], [3.956, 5.143, 12.737], [8.085, 6.853, 13.318], [3.005, 1.562, 13.803], [5.99, 3.27, 14.4], [6.449, 6.146, 12.856], [5.395, 1.165, 12.698], [5.871, 7.067, 18.306], [9.192, 6.54, 11.931], [3.093, 4.116, 14.914], [8.615, 5.253, 19.861], [6.788, 2.052, 13.459], [8.01, 8.663, 13.306], [6.902, 2.03, 18.434], [1.857, 2.73, 14.404], [6.404, 0.112, 16.006], [10.112, 10.258, 15.995], [1.093, 5.309, 16.346], [7.442, 0.764, 14.713], [0.949, 8.572, 16.228], [0.694, 8.865, 19.983], [8.145, 3.517, 18.109], [4.992, 7.106, 16.463]]}, "structure_after_r2SCAN": {"cell_angstrom": [10.5, 10.5, 29.0], "elements": "Si O Si Si Si O O O O Si O O Si O O O O O Si O O Si O O Si Si O Si O Si O O O O Si O O Si O Si O O O Si Si O Si Si Si O Si O O O Si O O O O O O O O Si O O O O O Si O O Hf O Hf O O O O O O Hf O O O Hf Hf O Hf O O Hf Hf Hf O O Hf O Hf O O Hf Hf Hf O Hf O O O Hf O O Hf Hf Hf O O O O O O Hf O O Hf O O O O O O O O O O Hf O O Hf Hf O O O O In O Ti O O O O O O O O Ti O Ti Ti Ti In O O O O O Ti", "tags": "00001001110001000001110011011001110110111000011011000011100110111100100022121212221221212222211121112112212222112212212112211122222111111211111111111111111111111111111", "positions_angstrom": [[8.664, 9.329, 6.274], [10.185, 8.838, 6.213], [7.684, 6.596, 6.127], [7.259, 2.282, 8.553], [8.904, 9.618, 12.699], [2.057, 10.131, 6.195], [5.978, 1.662, 7.759], [5.585, 8.948, 16.376], [4.343, 7.625, 11.891], [2.791, 2.398, 9.132], [9.453, 3.037, 5.28], [3.985, 9.291, 7.67], [4.941, 5.082, 6.3], [8.428, 0.6, 12.25], [10.035, 4.465, 7.529], [1.264, 8.725, 8.259], [8.048, 9.364, 7.794], [1.68, 3.224, 8.326], [7.469, 8.053, 8.594], [4.714, 0.38, 14.913], [3.299, 7.434, 9.282], [3.67, 9.026, 11.472], [6.226, 5.941, 5.784], [8.746, 0.332, 5.664], [5.254, 4.393, 9.245], [4.862, 6.093, 11.941], [8.416, 2.32, 7.438], [8.528, 1.859, 11.203], [4.172, 3.2, 9.377], [5.539, 1.998, 6.214], [4.389, 0.881, 5.943], [2.828, 7.862, 17.491], [0.44, 7.174, 10.032], [7.739, 1.454, 9.849], [3.386, 0.126, 6.985], [2.106, 2.272, 10.614], [0.649, 4.526, 10.101], [2.026, 5.938, 6.148], [7.794, 2.977, 12.114], [4.182, 0.802, 13.449], [6.747, 3.742, 9.09], [6.88, 1.986, 5.291], [7.811, 8.13, 5.526], [4.512, 8.522, 8.972], [0.859, 4.606, 8.443], [10.023, 2.262, 10.832], [0.828, 3.192, 11.092], [1.22, 8.806, 6.637], [9.584, 7.598, 10.823], [5.172, 5.394, 10.515], [9.922, 4.499, 5.9], [8.8, 5.603, 5.505], [1.813, 5.718, 7.749], [5.887, 7.891, 8.453], [2.842, 5.912, 13.999], [3.669, 7.042, 14.822], [4.644, 9.516, 10.246], [4.932, 5.23, 7.904], [3.539, 5.602, 5.682], [2.146, 8.94, 10.896], [0.931, 3.46, 12.711], [0.9, 5.006, 5.384], [3.574, 10.021, 12.71], [1.778, 8.019, 9.603], [8.204, 7.913, 10.0], [9.891, 9.008, 11.569], [4.967, 3.49, 5.99], [1.839, 7.519, 5.895], [9.74, 9.594, 14.08], [8.409, 1.913, 5.867], [7.998, 6.759, 7.742], [3.024, 1.074, 8.228], [5.302, 5.643, 22.108], [6.413, 3.893, 21.817], [3.669, 0.408, 19.46], [9.135, 0.391, 21.62], [5.012, 2.251, 19.938], [6.744, 2.144, 23.631], [-0.338, 3.771, 17.972], [3.935, 2.141, 23.583], [9.134, 3.886, 21.616], [2.637, 0.39, 23.206], [1.404, 6.551, 13.69], [1.165, 0.39, 21.814], [6.415, 0.395, 21.818], [1.142, 9.18, 18.108], [0.05, 2.14, 22.097], [5.017, 5.578, 20.004], [0.052, 9.14, 22.099], [1.493, 9.142, 23.629], [1.492, 2.143, 23.622], [7.889, 3.891, 23.204], [0.052, 5.639, 22.098], [8.863, 3.807, 19.5], [5.476, 5.919, 16.4], [2.33, 0.408, 17.87], [5.302, 9.145, 22.106], [7.853, 9.177, 19.787], [8.994, 7.339, 19.525], [0.13, 7.366, 18.373], [3.886, 0.393, 21.623], [3.581, 7.472, 19.565], [0.878, 5.427, 18.109], [7.889, 0.393, 23.206], [6.746, 5.642, 23.634], [1.119, 2.149, 18.034], [9.187, 2.142, 23.576], [3.936, 5.642, 23.582], [1.164, 7.39, 21.816], [5.299, 2.144, 22.107], [8.721, 6.761, 14.675], [7.682, 1.924, 19.458], [2.638, 7.39, 23.208], [2.635, 3.89, 23.206], [9.006, 0.361, 19.474], [9.132, 7.39, 21.616], [3.936, 9.14, 23.579], [5.804, 2.201, 16.573], [1.492, 5.64, 23.628], [4.875, 3.947, 18.022], [-0.226, 2.067, 19.899], [7.892, 7.391, 23.207], [6.746, 9.147, 23.633], [1.028, 2.29, 15.789], [3.518, 3.955, 19.512], [2.516, 9.165, 19.733], [3.884, 7.391, 21.623], [9.187, 5.639, 23.572], [3.884, 3.891, 21.624], [1.164, 3.892, 21.811], [9.188, 9.136, 23.575], [2.231, 3.866, 17.856], [5.343, 0.429, 18.155], [5.04, 9.184, 19.995], [2.475, 5.782, 19.471], [6.408, 9.028, 18.403], [-0.238, 5.472, 19.937], [6.414, 7.394, 21.823], [0.093, 7.293, 15.015], [6.336, 5.66, 18.406], [2.504, 2.142, 19.648], [7.606, 7.331, 18.014], [7.69, 10.334, 17.324], [-0.277, 0.488, 17.765], [4.888, 4.032, 15.802], [3.627, 5.352, 12.688], [7.818, 6.84, 13.129], [3.037, 1.91, 13.738], [6.085, 3.478, 14.263], [6.196, 6.061, 12.846], [5.452, 1.356, 12.621], [5.118, 7.388, 18.294], [9.128, 6.482, 11.907], [2.868, 4.492, 14.93], [7.812, 5.62, 19.821], [6.858, 2.147, 13.472], [7.612, 8.63, 12.862], [6.139, 2.385, 18.423], [1.76, 3.002, 14.335], [6.052, 0.416, 16.106], [9.278, 10.403, 15.911], [0.592, 5.913, 16.223], [7.468, 0.898, 14.907], [0.337, 8.886, 16.238], [-0.122, 9.32, 19.875], [7.335, 3.885, 18.076], [4.413, 7.526, 16.416]]}, "run_times": ["melt and quench of 2 cells with the learned potential PET-MAD, 64 runs (167 atoms): 2,274 to 6,223 s each on 4 vCPUs (AMD EPYC, Intel Xeon).", "r²SCAN relaxation, 128 runs (167 atoms): 106 to 886 s each on 16 vCPUs (AMD EPYC, Intel Xeon).", "HSE06 single point, 4 runs (167 atoms): 436 to 831 s each on 16 vCPUs (AMD EPYC, Intel Xeon)."]}